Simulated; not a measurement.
{"material": "amorphous SiO₂/largely crystalline HfO₂ with an oxide layer of 50% Dy and 50% Li", "family": "dipole layers between amorphous silica and largely crystalline hafnia", "design": {"dopant": "Li", "codopant": "Dy", "share": 50}, "added_cations_1e14_per_cm2": {"Dy": 3.63, "Li": 3.63}, "method": "Learned potentials made this structure. NEP89 quenched the two films, and PET-MAD relaxed them, and then, with every mass set to 25 u, melted the middle of the stack at 5000 K, held it at 3200 K for 4.5 ps, cooled it to 1400 K in 9 ps and then to 100 K, and relaxed it. r²SCAN in our DFT code at 500 eV (PAW, Γ point, dipole correction) then relaxed it for up to 12 steps, towards 0.12 eV/Å. Atoms tagged 0 stayed where the potentials put them, and those tagged 2 moved as one body. The undoped stacks' and crystalline oxides' values were calculated beforehand in our DFT code, with the same PAW files. A threshold shift is the vacuum step of a blank, which is the same stack with a layer of HfO₂, less this stack's. The learned potential is poor for open 4f shells, so it melted Y in place of Dy, and only the DFT relaxation tells the two apart. There Dy is trivalent, with its 4f electrons held in the core, so their levels are left out of the gap.", "check_against_measurements": "This method missed its check: for six elements, differences between mean shifts were 0.32 V off, where 0.25 was allowed and predicting no change gives 0.44. That supports a large change's direction, and not its size. The other quantities are unchecked. Measured with Dy alone, in other stacks: about −0.25 V from a 1 nm cap, of which an unknown share reached the interface (Van Elshocht et al., Journal of Vacuum Science and Technology B 27, 209, 2009). No measured shift was compared for Li.", "limits": "There is no silicon channel, gate metal or fixed charge, and the layer was put at the interface by hand. The potentials have no explicit long-range electrostatics. PET-MAD's energies favour large dipoles more than r²SCAN's do, so it probably exaggerates differences between layers. The slab's free faces can set its gap. The melt's height is fixed by an assumed volume for each oxide, which the added thickness mostly repeats.", "note": "This is one small glass. Its step scatters from glass to glass by 0.6 to 1.2 V, depending on the layer, so only the mean of many is a prediction. A state's shares are as our DFT code divides it among the atoms, and another division would give other shares.", "caution": "Some of these results are doubtful; see the notes after them.", "zero_of_the_shifts": "The blank only adds HfO₂ to HfO₂, which should shift nothing, yet its vacuum step lies 0.26 ± 0.05 V from that of the stack with no layer, for an unknown cause. So the zero of these shifts is unsure by about that much, and those from the blank were mostly more negative than the measured ones.", "threshold_shift_of_all_cells_V": {"mean": -0.614, "standard_error": 0.071, "cells": 128, "mean_from_the_stack_with_no_layer": -0.349}, "r2SCAN": {"vacuum_step_hafnia_less_silica_eV": -1.929, "slab_gap_eV": 3.844, "highest_filled_state_shares": {"O": 0.95, "Si": 0.03, "Hf": 0.0, "Li": 0.0, "Dy": 0.02}, "lowest_empty_state_shares": {"O": 0.39, "Si": 0.0, "Hf": 0.61, "Li": 0.0, "Dy": 0.0}, "threshold_shift_V": 0.663, "largest_force_left_eV_per_angstrom": 1.12, "dopants": {"Dy": {"effective_coordination_number": 4.45, "oxygen_bond_angstrom": 2.21, "share_of_its_oxygens_on_Si": 0.75, "share_of_its_oxygens_on_Hf": 0.25}, "Li": {"effective_coordination_number": 4.13, "oxygen_bond_angstrom": 2.059, "share_of_its_oxygens_on_Si": 0.69, "share_of_its_oxygens_on_Hf": 0.31}}, "Si_O_Si_bridges": 40, "oxygens_on_one_Si": 16, "O_O_bonds": 0}, "structure_from_the_learned_potentials": {"cell_angstrom": [10.5, 10.5, 28.0], "elements": "O O Si O O O O O O Si Si O Si Si Si O O O Si O O O Si O O O Si Si O O Si O O O Si O Si O O Si O O O O O Si O Si O Si Si O O Si Si Si O O O O O Si O O O O Si Si O O O O Hf O O Hf Hf O O Hf O O O Hf O O O O O O O O O Hf O O O Hf Hf O O Hf O Hf O O Hf O Hf O Hf O O O Hf O Hf Hf O O O O O Hf Hf O Hf Hf Hf Hf O O O O O O Hf O O O O Hf O O O O Li O O O Dy Dy O Li O O Dy Li Li Dy", "tags": "0111101110000010111110111110000101101110001000100110001101101110110101012112212111112221121122221122211112222121211112222211211211111122112222221111111111111111", "positions_angstrom": [[4.499, 5.243, 7.909], [1.794, 2.599, 9.773], [6.204, 2.539, 10.63], [3.894, 5.084, 17.105], [3.598, 4.722, 10.539], [5.368, 9.921, 7.739], [8.606, 3.197, 15.502], [9.046, 0.506, 9.905], [0.545, 6.33, 14.633], [0.792, 3.009, 8.56], [7.914, 2.068, 6.285], [8.447, 5.785, 8.419], [2.76, 0.124, 5.545], [0.438, 2.083, 5.775], [8.604, 6.898, 9.568], [2.792, 8.955, 5.132], [10.218, 6.972, 9.66], [9.822, 8.926, 11.346], [0.306, 5.446, 13.275], [7.98, 6.435, 10.996], [1.518, 0.176, 10.679], [0.823, 3.657, 5.39], [2.587, 9.464, 10.829], [5.986, 1.155, 9.742], [8.118, 8.479, 9.402], [7.607, 1.318, 13.53], [1.485, 1.717, 11.132], [3.788, 9.513, 7.933], [1.086, 4.467, 7.841], [6.609, 2.054, 5.28], [2.963, 7.455, 5.962], [5.612, 6.276, 10.097], [4.731, 3.863, 5.655], [7.811, 2.613, 10.972], [4.804, 4.993, 9.507], [4.02, 1.155, 5.127], [0.288, 7.653, 11.001], [3.292, 9.6, 12.269], [7.35, 9.96, 11.54], [8.201, 5.135, 6.962], [9.337, 1.757, 5.532], [6.716, 5.608, 6.393], [10.416, 2.053, 11.571], [8.079, 3.522, 6.99], [2.84, 0.066, 7.164], [6.01, 0.874, 8.155], [5.856, 3.741, 9.616], [5.057, 2.26, 5.813], [9.622, 5.495, 6.192], [9.212, 2.039, 10.422], [7.019, 10.364, 13.074], [3.342, 8.028, 7.44], [1.396, 0.926, 5.085], [5.08, 5.308, 6.38], [1.918, 7.002, 15.167], [6.428, 6.324, 11.515], [7.493, 1.018, 7.476], [3.194, 6.474, 14.328], [5.253, 2.445, 11.939], [1.676, 6.366, 5.979], [1.811, 8.064, 10.729], [7.52, 7.98, 14.891], [9.805, 2.989, 9.25], [4.261, 6.503, 5.582], [3.58, 9.593, 9.548], [9.461, 4.532, 13.347], [0.707, 5.04, 6.329], [8.569, 9.586, 10.535], [0.707, 1.94, 7.357], [2.503, 1.956, 12.378], [5.08, 1.998, 7.426], [5.452, 10.433, 13.466], [9.132, 4.707, 21.376], [4.116, 7.999, 17.844], [7.461, 5.212, 17.093], [3.881, 2.12, 22.482], [7.381, 2.121, 22.484], [0.319, 1.117, 14.567], [5.63, 6.069, 22.857], [2.285, 8.775, 17.462], [2.195, 10.128, 19.252], [7.063, 8.069, 18.274], [7.063, 2.837, 18.036], [8.849, 8.887, 17.663], [0.377, 8.844, 21.1], [9.133, 3.265, 22.906], [3.88, 8.843, 21.097], [5.84, 7.521, 12.39], [2.615, 2.732, 15.487], [3.884, 6.121, 20.898], [4.337, 2.661, 17.794], [6.003, 8.19, 15.384], [7.375, 8.842, 21.099], [9.125, 9.956, 21.383], [7.378, 6.123, 20.898], [9.126, 0.821, 22.856], [2.23, 4.85, 19.208], [0.571, 6.04, 18.677], [5.628, 9.959, 21.386], [7.385, 3.593, 21.09], [2.13, 3.262, 22.9], [0.418, 0.735, 18.792], [5.611, 0.164, 19.075], [5.678, 4.048, 17.042], [9.136, 4.842, 19.228], [0.381, 6.124, 20.897], [5.633, 4.709, 21.375], [5.629, 0.824, 22.862], [0.377, 7.366, 22.486], [9.469, 7.258, 18.654], [3.879, 7.367, 22.486], [3.266, 0.038, 16.884], [9.124, 8.511, 22.911], [5.641, 5.327, 19.108], [8.997, 3.747, 17.353], [1.963, 7.447, 19.126], [7.529, 6.27, 18.817], [0.379, 2.12, 22.48], [2.128, 6.067, 22.853], [3.883, 3.591, 21.088], [2.129, 0.82, 22.853], [0.376, 0.872, 20.897], [7.681, 6.469, 14.334], [7.414, 1.022, 18.719], [7.375, 7.367, 22.487], [0.438, 4.433, 17.269], [2.407, 3.606, 17.186], [2.128, 9.954, 21.381], [7.575, 4.59, 14.041], [3.744, 6.307, 18.77], [1.885, 2.072, 18.428], [9.043, 10.251, 19.324], [1.478, 4.386, 13.01], [0.312, 9.739, 17.427], [3.886, 0.872, 20.899], [2.128, 8.51, 22.909], [3.757, 0.932, 18.601], [9.491, 1.921, 18.007], [7.376, 0.873, 20.9], [0.381, 3.592, 21.086], [5.626, 8.514, 22.915], [2.132, 4.706, 21.375], [9.129, 6.069, 22.855], [5.631, 3.267, 22.901], [8.768, 8.104, 15.918], [1.707, 6.8, 16.818], [0.222, 2.855, 13.382], [6.336, 4.948, 12.445], [7.725, 0.047, 17.014], [0.225, 6.586, 12.164], [3.545, 4.073, 12.524], [8.855, 0.978, 15.232], [2.197, 8.668, 15.267], [4.421, 0.669, 11.999], [7.9, 9.325, 13.99], [5.937, 3.729, 15.101], [2.297, 0.75, 14.673], [5.867, 2.037, 13.766], [5.678, 8.716, 17.153], [4.454, 8.284, 13.744]]}, "structure_after_r2SCAN": {"cell_angstrom": [10.5, 10.5, 28.0], "elements": "O O Si O O O O O O Si Si O Si Si Si O O O Si O O O Si O O O Si Si O O Si O O O Si O Si O O Si O O O O O Si O Si O Si Si O O Si Si Si O O O O O Si O O O O Si Si O O O O Hf O O Hf Hf O O Hf O O O Hf O O O O O O O O O Hf O O O Hf Hf O O Hf O Hf O O Hf O Hf O Hf O O O Hf O Hf Hf O O O O O Hf Hf O Hf Hf Hf Hf O O O O O O Hf O O O O Hf O O O O Li O O O Dy Dy O Li O O Dy Li Li Dy", "tags": "0111101110000010111110111110000101101110001000100110001101101110110101012112212111112221121122221122211112222121211112222211211211111122112222221111111111111111", "positions_angstrom": [[4.499, 5.243, 7.909], [1.855, 2.543, 9.682], [6.348, 2.555, 10.636], [4.984, 4.555, 16.788], [3.787, 4.649, 10.532], [5.368, 9.921, 7.739], [9.954, 2.274, 15.282], [9.137, 0.55, 9.856], [1.156, 5.96, 14.568], [0.792, 3.009, 8.56], [7.914, 2.068, 6.285], [8.447, 5.785, 8.419], [2.76, 0.124, 5.545], [0.438, 2.083, 5.775], [8.778, 6.891, 9.508], [2.792, 8.955, 5.132], [10.378, 6.879, 9.743], [9.939, 8.942, 11.252], [0.622, 5.353, 13.152], [8.095, 6.498, 10.929], [1.662, 0.117, 10.711], [0.823, 3.657, 5.39], [2.743, 9.421, 10.878], [6.07, 1.164, 9.746], [8.374, 8.469, 9.217], [8.116, 0.948, 13.337], [1.628, 1.694, 11.055], [3.788, 9.513, 7.933], [1.086, 4.467, 7.841], [6.609, 2.054, 5.28], [2.963, 7.455, 5.962], [5.723, 6.311, 9.898], [4.731, 3.863, 5.655], [7.954, 2.653, 11.06], [4.909, 4.958, 9.457], [4.02, 1.155, 5.127], [0.392, 7.626, 11.077], [3.614, 9.566, 12.234], [7.39, 9.833, 11.28], [8.201, 5.135, 6.962], [9.337, 1.757, 5.532], [6.716, 5.608, 6.393], [10.566, 1.994, 11.556], [8.079, 3.522, 6.99], [2.84, 0.066, 7.164], [6.01, 0.874, 8.155], [6.025, 3.734, 9.582], [5.057, 2.26, 5.813], [9.622, 5.495, 6.192], [9.339, 2.047, 10.456], [7.359, 10.1, 12.89], [3.342, 8.028, 7.44], [1.396, 0.926, 5.085], [5.08, 5.308, 6.38], [2.659, 6.388, 14.986], [6.507, 6.381, 11.305], [7.493, 1.018, 7.476], [3.836, 5.843, 14.016], [5.532, 2.342, 12.002], [1.676, 6.366, 5.979], [1.933, 8.035, 10.867], [8.097, 7.714, 14.602], [9.839, 3.04, 9.292], [4.261, 6.503, 5.582], [3.687, 9.553, 9.56], [9.812, 4.385, 13.284], [0.707, 5.04, 6.329], [8.724, 9.572, 10.368], [0.707, 1.94, 7.357], [2.744, 1.991, 12.165], [5.08, 1.998, 7.426], [5.834, 10.225, 13.417], [10.252, 4.148, 21.046], [5.169, 7.416, 17.579], [8.611, 4.616, 16.777], [5.0, 1.562, 22.151], [8.5, 1.562, 22.153], [1.121, 0.436, 14.009], [6.749, 5.511, 22.526], [3.315, 8.202, 17.23], [3.272, 9.605, 18.938], [8.188, 7.534, 17.92], [8.095, 2.266, 17.702], [9.924, 8.376, 17.224], [1.496, 8.285, 20.77], [10.253, 2.706, 22.575], [5.0, 8.284, 20.767], [5.973, 7.547, 12.221], [3.559, 2.541, 14.94], [5.004, 5.562, 20.567], [5.371, 2.089, 17.343], [6.682, 8.044, 15.283], [8.494, 8.283, 20.768], [10.245, 9.397, 21.053], [8.498, 5.564, 20.567], [10.246, 0.262, 22.525], [3.326, 4.252, 18.883], [1.621, 5.413, 18.369], [6.748, 9.4, 21.056], [8.505, 3.034, 20.759], [3.249, 2.704, 22.569], [1.468, 0.21, 18.461], [6.712, -0.408, 18.728], [6.756, 3.537, 16.814], [10.247, 4.36, 18.946], [1.501, 5.565, 20.566], [6.753, 4.15, 21.044], [6.749, 0.266, 22.532], [1.497, 6.807, 22.156], [10.599, 6.661, 18.002], [4.999, 6.808, 22.156], [4.493, -0.678, 16.623], [10.244, 7.952, 22.58], [6.757, 4.761, 18.752], [10.058, 3.086, 16.992], [3.023, 6.869, 18.854], [8.68, 5.723, 18.452], [1.499, 1.561, 22.15], [3.248, 5.508, 22.522], [5.003, 3.032, 20.757], [3.248, 0.262, 22.523], [1.496, 0.314, 20.566], [7.997, 6.186, 14.112], [8.538, 0.502, 18.436], [8.495, 6.808, 22.157], [1.497, 3.8, 16.985], [3.471, 3.106, 16.787], [3.248, 9.396, 21.051], [7.843, 4.417, 13.425], [4.79, 5.739, 18.457], [2.937, 1.452, 17.866], [10.138, 9.603, 18.981], [1.718, 4.366, 12.608], [1.382, 9.215, 17.104], [5.006, 0.314, 20.568], [3.248, 7.951, 22.578], [4.85, 0.364, 18.218], [10.499, 1.512, 18.159], [8.496, 0.314, 20.569], [1.501, 3.034, 20.755], [6.746, 7.955, 22.585], [3.252, 4.148, 21.044], [10.249, 5.51, 22.524], [6.751, 2.708, 22.57], [9.516, 7.919, 15.355], [2.754, 6.1, 16.609], [0.418, 2.705, 13.499], [6.379, 4.963, 12.154], [8.889, -0.371, 16.722], [0.274, 6.67, 12.344], [3.844, 4.035, 12.551], [9.698, 0.176, 14.689], [3.022, 8.01, 15.116], [5.28, 0.033, 11.297], [8.291, 8.918, 13.508], [6.924, 3.337, 14.821], [3.123, 0.649, 13.847], [6.365, 1.752, 13.715], [6.648, 8.434, 17.141], [4.94, 8.155, 13.918]]}, "notes_on_the_results": {"known_limit": "Where our DFT code holds a lanthanide's 4f shell in the core, it uses pslibrary's PAW files with an added f projector. That projector was set by agreement with VASP, so a repeat in VASP isn't wholly independent. "}, "run_times": ["melt and quench of 2 cells with the learned potential PET-MAD, 64 runs (160 atoms): 2,082 to 7,195 s each on 4 vCPUs (AMD EPYC, Intel Xeon).", "r²SCAN relaxation in our DFT code, 128 runs (160 atoms): 103 to 866 s each on 16 vCPUs (AMD EPYC, Intel Xeon).", "HSE06 single point in our DFT code, 4 runs (160 atoms): 633 to 886 s each on 16 vCPUs (AMD EPYC, Intel Xeon)."]}